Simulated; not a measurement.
{"formula": "Ba4MgSb3O12", "space_group": "Im-3m", "property": "electric field gradients and quadrupole couplings", "method": {"name": "r²SCAN", "program": "dft", "known_error": "In our tests on 74 crystals, 83 quadrupole couplings of various elements lay typically 10% from the measured ones, and within 25% four times in five, though small ones can be far off."}, "notes": ["The gradients are for atoms at rest. Vzz is the tensor's principal value of largest size. A coupling is the size of eQVzz/h, for the isotope's tabulated quadrupole moment Q (Stone, IAEA, INDC(NDS)-0833, 2021). A site's number counts its element's sites in the structure's order.", "Spin–orbit coupling is left out, which can move the gradients at and beside Sb. In our tests it moved some heavy elements' by next to nothing, and Bi's in Bi₂Se₃ by over half."], "caution": "Some of these results are doubtful; see the notes after them.", "values": {"sites": {"Ba": {"Vzz_1e21_V_per_m2": -3.06, "asymmetry": 0.0, "isotope": "137Ba", "quadrupole_coupling_size_MHz": 17.4, "highest_NQR_line_MHz": 8.72}, "Mg": {"Vzz_1e21_V_per_m2": 0.0}, "Sb": {"Vzz_1e21_V_per_m2": -19.0, "asymmetry": 0.0, "Vzz_axis": "along ⟨100⟩ (towards a neighbouring O)", "isotope": "121Sb", "quadrupole_coupling_size_MHz": 250, "highest_NQR_line_MHz": 74.9}, "O1": {"Vzz_1e21_V_per_m2": 12.5, "asymmetry": 0.0, "isotope": "17O", "quadrupole_coupling_size_MHz": 7.76, "highest_NQR_line_MHz": 2.33}, "O2": {"Vzz_1e21_V_per_m2": 9.98, "asymmetry": 0.0, "isotope": "17O", "quadrupole_coupling_size_MHz": 6.18, "highest_NQR_line_MHz": 1.85}}}, "structure": {"cell": {"a": 8.264}, "sites": [["Ba", "8c", 0.25, 0.25, 0.25], ["Mg", "2a", 0, 0, 0], ["Sb", "6b", 0, 0.5, 0.5], ["O", "12d", 0.25, 0, 0.5], ["O", "12e", 0.2602, 0, 0]], "relaxed_in": "r²SCAN", "starting_structure": "a calculated one from the Alexandria database"}, "ground_state": {"method": "r²SCAN", "program": "dft", "energy_above_hull_meV_per_atom": 41, "magnetic_order": "none"}, "notes_on_the_results": {"notes": ["Among the atoms of Sb, Vzz lies along 3 different directions.", "By Löwdin's projections, Sb's p orbital along the axis of Vzz holds 0.60 electrons, and the two across it 0.58 each on average. These counts move charge from anions to cations, so they compare only between sites with like neighbours, and to about 0.03 electron. In our tests an imbalance of under 0.2 electron followed the gradient poorly.", "At Ba, O1 and O2, a coarser mesh of k-points may change the gradient by up to a quarter, or by 0.04 × 10²¹ V/m² where it is small.", "The remaining notes are on the crystal's structure and ground state.", "The ground state's Fermi level lies about 1.8 eV above a gap of about 1.4 eV, with 1 electron between them for every 20 atoms.", "By the formula's charges, its Sb has a partly filled s shell, so in the real crystal those ions may split into two valences and open a gap. In our tests BaBiO₃, SrBiO₃ and BiO₂ were metals with one Bi site, but had gaps in lower forms with two."]}, "run_times": {"this_property": ["r²SCAN single point with electric field gradients (20 atoms, 9×9×9 k-mesh): 7 s on 16 vCPUs (AMD EPYC).", "r²SCAN single point with electric field gradients (20 atoms, 7×7×7 k-mesh): 9 s on 4 vCPUs (AMD EPYC).", "r²SCAN single point (20 atoms, 7×7×7 k-mesh): 12 s on 4 vCPUs (AMD EPYC).", "Together these used 3.3 vCPU-minutes."]}}